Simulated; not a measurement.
{"molecule": "AlCl2(NH3)", "what": "The cross section and rate for the ionisation of amminedichloroaluminium by electrons, with its polarisability, in the gas", "formula": "H3AlCl2N", "ligands": {"NH3": "ammine"}, "about": "Each species is calculated as one molecule in vacuum, in its lowest form found. Molecules are chosen to fill series, and some have never been made.", "series": ["The ions of MCl2(NH3), in the gas", "The ions of Al(NH3)X2, in the gas", "The ions of AlCl2L (L neutral), in the gas", "The ions of AlClₙ(NH3), in the gas"], "method": {"structure": "The lowest form found of the neutral, a doublet, from starts that the learned potential OrbMol-v2 proposed. It was relaxed in ωB97X-D3(BJ), in PySCF.", "cross_section": "The binary-encounter-Bethe (BEB) model of Kim and Rudd (Phys. Rev. A 50, 3954), a formula with no fitted constant, on the binding and kinetic energies of Hartree–Fock orbitals from PySCF 2.15.1. Those are in def2-TZVP. The level with the largest share (95%) of the orbital that ωB97X-D3(BJ)'s ion lacks is moved to ωB97M-V's vertical ionisation energy, as is any that lies above that, and the others keep Hartree–Fock's energies, which are often too deep. The rates depend strongly on those levels, so they're rougher than the peak. It's the total over all the ions that a collision gives, but leaves out excitation followed by autoionisation. Orbitals of like energies are listed together. Atoms beyond Ne have that basis uncontracted, and SBKJC core potentials, after Huo and Kim (Chem. Phys. Lett. 319, 576). Ionisation from those cores is left out.", "on_G₀W₀'s_levels": "The same sum, on ωB97X-D3(BJ)'s orbitals in that basis, with their binding energies from PySCF's G₀W₀ (density-fitted, by analytic continuation), and with no level moved. Each estimates a band of the photoelectron spectrum, without spin–orbit coupling, though beyond about 20 eV a real band often breaks up into satellites. Levels that DFT puts deeper than 40 eV only keep DFT's energies, and are marked so. A level's make-up is Löwdin's, in the free atoms' orbitals. Each spin has levels of its own, which only roughly stand for the ion's multiplets.", "dipole_and_polarisability": "ωB97M-V without its VV10 term, in PySCF, with all electrons in x2c-TZVPPall and diffuse functions. The polarisability is the electronic part alone, from the dipole in small static fields."}, "checks_against_measurements": ["On 13 measured peak cross sections of main-group molecules (etchants, CO2 and halides of Si, Ga, Ge and Sn), BEB on Hartree–Fock's levels is off by a mean of 1.54 Å² (20.6%), and it misses the limits that were set beforehand (20% in values, 50% in their differences, and 85% of those with the right sign). Its mean signed error is -9.8%, and its largest is 3.71 Å². Its differences between related molecules are 38% off, and 10 of the 11 that are clearly not zero have the right sign. On those 13, BEB on G₀W₀'s levels is off by 22.7%, and misses the limits too. On 7 more (alcohols, oxides of nitrogen and C2H2), which are too few to judge, the two are off by 12.5% and 20.6%, or 16.1% and 19.5% with a rough value for SiMe4.", "The rates, and the cross sections away from the peak, aren't checked.", "On 240 measured photoelectron bands up to 20 eV, of 50 small closed-shell molecules with no metal (matched in order), G₀W₀ is off by a mean of 0.24 eV (1.6%) and at most 1.0 eV, which passes the limit of 3% that was set beforehand. On 58 measured first bands of closed shells, many with heavy atoms, G₀W₀ is off by a mean of 0.15 eV (1.3%) and at most 0.5 eV, which passes the limit of 3% that was set beforehand. Radicals' aren't checked.", "On 16 measured polarisabilities (of hydrides, halides, three metallocenes and OsO4), ωB97M-V is off by a mean of 0.31 Å³ (3.6%), which passes the limit of 6% that was set beforehand, as do its trends. It had no case like this one, so this counts as unchecked."], "vertical_ionisation_energy_eV": {"ωB97M-V": 7.21, "PBE0-D3(BJ)": 7.43, "r²SCAN-D4": 7.44, "B2GP-PLYP-D3(BJ)": 7.34, "CCSD(T)": 7.36}, "Hartree–Fock_orbitals_[binding_eV,kinetic_eV,electrons]": [[8.0, 13.9, 1, "moved to the ionisation energy"], [11.6, 23.4, 2], [12.0, 23.1, 4], [12.3, 21.3, 1], [12.5, 20.5, 1], [13.1, 22.5, 1], [13.4, 22.5, 1], [14.0, 24.2, 1], [14.4, 24.8, 1], [17.0, 33.0, 1], [17.4, 31.3, 1], [20.2, 36.3, 4], [28.6, 14.3, 4], [34.3, 49.2, 2], [426.0, 601.8, 2]], "BEB_cross_section_Å²": {"8 eV": 0.183, "10 eV": 0.64, "12 eV": 1.05, "15 eV": 2.83, "20 eV": 5.7, "30 eV": 9.45, "50 eV": 12.2, "70 eV": 12.5, "100 eV": 11.8, "200 eV": 9.02, "500 eV": 5.13, "1000 eV": 3.07}, "its_peak": {"eV": 66, "Å²": 12.5}, "BEB_rate_coefficient_for_Maxwellian_electrons_m³_per_s": {"kT = 2 eV": {"value": 7.8e-16, "with_the_methods'_highest_and_lowest_ionisation_energies": [6.8e-16, 7.8e-16]}, "kT = 3 eV": {"value": 4.4e-15, "with_the_methods'_highest_and_lowest_ionisation_energies": [4.1e-15, 4.4e-15]}, "kT = 5 eV": {"value": 2.3e-14, "with_the_methods'_highest_and_lowest_ionisation_energies": [2.2e-14, 2.3e-14]}, "kT = 10 eV": {"value": 1e-13, "with_the_methods'_highest_and_lowest_ionisation_energies": [9.8e-14, 1e-13]}}, "on_G₀W₀'s_levels": {"G₀W₀_levels_[binding_eV,kinetic_eV,electrons,make-up]": [[7.6, 14.8, 1, "37% Al 3s, 35% Al 3p"], [11.1, 23.6, 2, "98% Cl 3p"], [11.4, 23.6, 4, "94% Cl 3p"], [11.8, 20.8, 2, "90% Cl 3p"], [12.6, 22.6, 2, "91% Cl 3p"], [13.4, 25.7, 2, "64% Cl 3p"], [15.9, 30.7, 2, "62% N 2p"], [19.2, 37.0, 4, "67% N 2p, 30% H 1s"], [24.2, 14.4, 4, "86% Cl 3s"], [30.4, 50.0, 2, "60% N 2s, 33% H 1s"], [394.6, 601.4, 2, "100% N 1s", "DFT's"]], "BEB_cross_section_Å²": {"8 eV": 0.077, "10 eV": 0.474, "12 eV": 1.08, "15 eV": 3.18, "20 eV": 6.34, "30 eV": 10.5, "50 eV": 13.4, "70 eV": 13.6, "100 eV": 12.8, "200 eV": 9.72, "500 eV": 5.5, "1000 eV": 3.28}, "its_peak": {"eV": 64, "Å²": 13.7}, "BEB_rate_coefficient_for_Maxwellian_electrons_m³_per_s": {"kT = 2 eV": 7e-16, "kT = 3 eV": 4.5e-15, "kT = 5 eV": 2.4e-14, "kT = 10 eV": 1.1e-13}, "agreement": "Its first level, at 7.60 eV, is 5% above ωB97M-V's vertical ionisation energy. Its peak is 9% above that on Hartree–Fock's levels, and its rate at kT = 3 eV is 1% above theirs."}, "in_ωB97M-V": {"dipole_moment_D": 5.84, "mean_polarisability_Å³": 11.6}, "atoms_in_ωB97X-D3(BJ)_Å": "Al 0.000 0.000 0.000; Cl 2.141 -0.044 0.118; Cl -0.770 1.363 -1.465; N -0.276 1.239 1.606; H -1.250 1.500 1.733; H 0.253 2.087 1.411; H 0.076 0.843 2.472", "run_times": ["ωB97X-D3(BJ) relaxations of a neutral species, with its vibrations, and its single points in four functionals and with spin–orbit coupling, and its ions at that structure, its Hartree–Fock orbitals and its dipole in small fields, in PySCF (7 atoms): 530 s on 4 vCPUs (AMD EPYC).", "ωB97X-D3(BJ) single points of a neutral and its cation, with the neutral's Hartree–Fock orbitals and G0W0 levels, in PySCF (7 atoms): 50 s on 4 vCPUs (AMD EPYC)."]}